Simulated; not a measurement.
{"formula": "MoCrAl2B2", "space_group": "Amm2", "property": "relaxed structure and formation energy", "method": {"name": "r²SCAN", "program": "dft", "known_error": "On alloys and other crystals with few anions or none in our tests, it missed measured formation enthalpies by 0.05 eV per atom and volumes by 1.5% on average. Its competing phases and elements may have used any of our builds. Put on one zero, their energies agreed within 0.13 meV per atom in nine of ten, but about one magnetic run in fifty ended in another state."}, "notes": ["A learned potential took the relaxation's first steps, and DFT finished it. No distortion of lower symmetry was looked for, except any that an order of spins or orbitals brings, so the crystal may be unstable against one.", "The hull is built from a list of measured and predicted phases of these elements, in the same method. Most of those were relaxed by a learned potential and then loosely by DFT, which in a few left the potential's cell as it was.", "In our tests the cohesive energies of 22 transition metals missed by 0.4 eV per atom on average, and a compound carries its elements' errors in proportion.", "The states at the Fermi level are averaged over about 0.1 eV.", "A label such as Al1 counts that element's sites, in the structure's order.", "Our list of phases has no other structure of this formula, so none was compared.", "The relaxed crystal is itself among the listed phases, one from the Materials Project.", "r²SCAN puts the magnetic metals Cr, Fe and Co too low in energy beside many of their compounds, so one that has been made can seem unstable, most of all where that element is among its competing phases. In our tests, the formation energies of CoSb, Co₂P, Zr₂Co, HfCo₂, FeGe, FeSi and Cr₃Si lay about 0.1 to 0.2 eV per atom above measured ones, but those of Pt's alloys with Cr or Fe (CrPt₃, FePt, FePt₃ and Fe₃Pt) lay about as far below."], "structure": {"cell": {"a": 3.031, "b": 3.108, "c": 13.868}, "sites": [["Mo", "2a", 0, 0, 0], ["Cr", "2b", 0.5, 0, 0.174], ["Al", "2a", 0, 0, 0.7793], ["Al", "2b", 0.5, 0, 0.3877], ["B", "2a", 0, 0, 0.6235], ["B", "2b", 0.5, 0, 0.5582]], "relaxed_in": "r²SCAN", "before_relaxation": {"source": "a calculated one from the Materials Project", "space_group": "Amm2", "cell": {"a": 3.059, "b": 3.138, "c": 13.872}, "sites": [["Mo", "2a", 0, 0, 0], ["Cr", "2b", 0.5, 0, 0.1744], ["Al", "2a", 0, 0, 0.7805], ["Al", "2b", 0.5, 0, 0.3879], ["B", "2a", 0, 0, 0.6235], ["B", "2b", 0.5, 0, 0.5585]]}}, "values": {"formation_energy_eV_per_atom": -0.379, "energy_above_hull_meV_per_atom": 31, "cohesive_energy_eV_per_atom": 5.16, "band_gap_eV": 0.0, "states_at_fermi_level_per_eV_per_atom": 0.24, "unenhanced_sommerfeld_coefficient_mJ_per_K2_per_mol_of_atoms": 0.56, "density_g_per_cm3": 5.68, "volume_Å3_per_atom": 10.89, "magnetic_order": "none", "dimensions_of_bonding": 3, "is_polar": true, "nearest_neighbours_Å": {"B–B": 1.76, "Al–B": 2.16, "Cr–B": 2.23, "Mo–B": 2.31}, "neighbours": {"Mo": "6 B (2 at 2.31 and 4 at 2.32 Å), 4 Al at 2.67 Å, 2 Cr at 2.85 Å and 4 Mo (2 at 3.03 and 2 at 3.11 Å) [1 more Al at 3.06 Å]", "Cr": "6 B (2 at 2.23 and 4 at 2.28 Å), 5 Al (4 at 2.62 and 1 at 2.96 Å), 2 Mo at 2.85 Å and 4 Cr (2 at 3.03 and 2 at 3.11 Å)", "Al1": "1 B at 2.16 Å, 4 Cr at 2.62 Å and 4 Al at 2.64 Å", "Al2": "1 B at 2.36 Å, 8 Al (4 at 2.64, 2 at 3.03 and 2 at 3.11 Å), 4 Mo at 2.67 Å and 1 Cr at 2.96 Å", "B1": "2 B at 1.76 Å (118° apart), 1 Al at 2.16 Å, 4 Cr at 2.28 Å and 2 Mo at 2.31 Å", "B2": "2 B at 1.76 Å (118° apart), 2 Cr at 2.23 Å, 4 Mo at 2.32 Å and 1 Al at 2.36 Å"}, "lowest_mixture_of_other_formulas": [{"formula": "MoAlB", "space_group": "Cmcm", "share_of_atoms": 0.429, "formation_energy_eV_per_atom": -0.483, "structure_is_from": "the Materials Project"}, {"formula": "Cr2AlB2", "space_group": "Cmmm", "share_of_atoms": 0.238, "formation_energy_eV_per_atom": -0.391, "structure_is_from": "the Materials Project"}, {"formula": "Cr3AlB4", "space_group": "Pmmm", "share_of_atoms": 0.191, "formation_energy_eV_per_atom": -0.381, "structure_is_from": "the Materials Project"}, {"formula": "MoAl5", "space_group": "P6_322", "share_of_atoms": 0.143, "formation_energy_eV_per_atom": -0.266, "structure_is_from": "the Materials Project"}], "energy_above_that_mixture_meV_per_atom": 31}, "notes_on_the_results": {"notes": ["The formation energy is relative to bcc Mo, antiferromagnetic bcc Cr, fcc Al and α-rhombohedral B.", "No lower state came from starting with parallel or opposed spins.", "It has no gap, as the valence and conduction bands overlap, by at least 0.43 eV."]}, "run_times": {"relaxation_and_ground_state": ["r²SCAN single point, 20 runs: from 6 s (6 atoms, 128 k-points, spin-polarised) to 3.6 min (12 atoms, 216 k-points, spin-polarised, light settings) on 4 vCPUs, summing to 12 min.", "r²SCAN single point, 2 runs (spin-polarised, light settings): 8 s (12 atoms, 288 k-points) and 57 s (24 atoms, 144 k-points) on 16 vCPUs.", "r²SCAN relaxation, 3 runs (6 atoms): from 7 s (540 k-points, 5 steps) to 1.9 min (512 k-points, spin-polarised, 9 steps) on 4 vCPUs, summing to 2.9 min.", "r²SCAN relaxation, 2 runs (12 atoms): 4 s (640 k-points, 7 steps) and 5 s (288 k-points, spin-polarised, 8 steps) on one H100 GPU.", "r²SCAN single point with band energies, 4 runs (6 atoms, 720 k-points): from 6 s (bands at 25 k-points) to 22 s (bands at 1,785 k-points) on 4 vCPUs, summing to 53 s.", "Together these used 79 vCPU-minutes and 9 s of an H100."]}}